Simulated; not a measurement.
{"material": "A free film of hexagonal (P-3m1) La2O3 with (11-20) faces, 12 layers of cations thick, at its crystal's own lattice, bare", "series": ["A free film of hexagonal (P-3m1) La2O3 with (11-20) faces, at its crystal's own lattice, bare. What changes is the thickness."], "method": "Plane-wave PAW DFT in VASP 6.6.1, with static nuclei and a 600 eV cutoff, on a neutral periodic film of La24O36 with 14 Å of vacuum and a dipole correction. It was cut from the crystal's r²SCAN+rVV10 structure (indexed on a cell of 3.927, 3.927 and 6.079 Å at 90.0°, 90.0° and 120.0°), with a face of 6.079 × 6.803 Å at 90.0°. Energies are on a 2×1 k-mesh that is shifted off Γ. Levels are on a 2×2 one with Γ, which can miss a band's edge, and so are HSE06's energies, as differences from r²SCAN+rVV10's. One-shot HSE06 is HSE06's energy and levels on r²SCAN+rVV10's orbitals, without self-consistency. There is no vibrational energy, substrate or electrode. The learned potential PET-MAD, with an electrostatic term of ours, relaxed 245 arrangements of a face on 1 cut between the layers of cations, with the inside held, and then 34 whole films. With its steps, r²SCAN+rVV10 relaxed 3 structures, and this is the lowest that keeps the phase. The others ended +0.02 and +0.05 eV from it. No larger cell was searched, and no other phase unless the film fell into it. Every atom was free, with no symmetry. The other functionals' values are single points on that structure and on its crystal's. By our own marks, a film keeps its phase if at most a twentieth of its middle layers' bonds break, as few are new, and as vectors they lie within 0.35 Å of the crystal's on average. A bond that moves by over 1.2 Å counts as broken.", "known_errors": ["r²SCAN+rVV10's bare surface energies, as means over Wulff shapes, against 17 measured on oxides, nearly all by calorimetry on powders: 28% off on average (our mark is 25%), and 7 are too large in size; the changes between them are 79% off (mark 50%), and 37 of 49 go the right way. This missed our marks. The measurements disagree too: monoclinic ZrO2 has 3.45 J/m² by its heat of solution (Radha et al., 2009), and 1.93 by that of adsorbing water (Drazin and Castro, 2015).", "r²SCAN+rVV10's shifts of the outer atoms, against 18 from diffraction on TiO2, Al2O3, MgO and ZnO: 64% off on average (our mark is 40%), and 12 are too large in size; 16 of 18 have the right sign. This missed our marks.", "The crystals' ionisation energies in HSE06, one-shot or self-consistent, against 9 from photoemission on oxides and GaN: 7% off on average (our mark is 10%), and 3 are too large in size; the changes between them are 71% off (mark 50%), and 24 of 27 go the right way. This missed our marks.", "A search with twice the effort, from another seed, found a lower form, by over 0.02 J/m², in 0 of 40 bare films that keep their phase. The largest gain was 0.00 J/m², or 0% of their mean surface energy.", "The records give the forms so found, but a film with no such start may have missed as much.", "In PBEsol, Quantum ESPRESSO's energies for each area differ from VASP's by 1.1% on average, in 82 of our bare films.", "On average over the 28 of our bare La2O3 films that had both, one-shot HSE06 differs from self-consistent HSE06 by 0.1% in the energy for each area, +0.13 eV (+2.4%) in the ionisation energy and +0.15 eV (+3.5%) in the gap."], "thickness_at_the_crystal's_density_nm": 2.36, "r²SCAN+rVV10_phase": "Of the 84 bonds that its middle has as cut, it has broken 0, and it has made 0 new. As vectors they lie 0.02 Å from the crystal's. The coordination there is 6.0. So it keeps its phase.", "energies": {"about": "The film's energy over that of its crystal, for the area of its two faces, so it's their mean.", "surface_energy_J_per_m2": {"r²SCAN+rVV10": 1.315, "r²SCAN": 1.125, "PBEsol": 1.07, "LDA": 1.216, "one-shot HSE06": 1.04, "spread_as_percent_of_the_main_value": 21}, "the_compound's_usual_phase": "hexagonal (P-3m1)", "the_film's_energy_over_that_phase's_crystal_meV_per_cation": {"r²SCAN+rVV10": 282.7, "r²SCAN": 242.0, "PBEsol": 230.2, "LDA": 261.6, "one-shot HSE06": 223.7}}, "r²SCAN+rVV10_stress": {"about": "The film's stress beyond its crystal's, as the mean of its two faces. It's positive where a face would shrink, and x is along the cell's first axis.", "surface_stress_N_per_m": {"xx": -0.31, "yy": 1.47, "xy": 1.05}}, "levels_eV": {"the_top's_vacuum_over_the_bottom's": {"r²SCAN+rVV10": 0.0, "r²SCAN": 0.0, "PBEsol": 0.0, "LDA": 0.0}, "about_the_edges": "Against the vacuum beside each face. The film's own edges are its last filled and first empty levels, wherever in the film they lie. The crystal's edges are those of the bulk, placed by the mean potential at the middle layers' cations, so they leave out surface states and confinement.", "the_film's_own_edges": {"r²SCAN+rVV10": {"top": {"ionisation_energy": 4.08, "electron_affinity": 0.91}, "bottom": {"ionisation_energy": 4.08, "electron_affinity": 0.91}, "gap": 3.17}, "one-shot HSE06": {"top": {"ionisation_energy": 4.8, "electron_affinity": 0.85}, "bottom": {"ionisation_energy": 4.8, "electron_affinity": 0.85}, "gap": 3.95}}, "the_crystal's_edges": {"r²SCAN+rVV10": {"top": {"ionisation_energy": 4.36, "electron_affinity": 0.14}, "bottom": {"ionisation_energy": 4.36, "electron_affinity": 0.14}, "gap": 4.22}, "one-shot HSE06": {"top": {"ionisation_energy": 5.07, "electron_affinity": -0.34}, "bottom": {"ionisation_energy": 5.07, "electron_affinity": -0.34}, "gap": 5.41}}}, "r²SCAN+rVV10_structure": {"about": "Coordinations are Hoppe's effective ones, with their weighted bond lengths. An anion's charge is Bader's, with its hydrogens'. A face's anions are those down to 1.2 Å under its outer layer of cations.", "space_group_within_0.05_A": "Pc", "its_cut_leaves_two_like_faces": true, "the_crystal": {"coordination": 6.0, "bond_A": 2.45, "bader_charge_e": 2.08, "anions": ["2 O on 4 cations at 2.38 Å, -1.36 e", "1 O on 6 cations at 2.71 Å, -1.43 e"]}, "layers_of_cations_from_the_top": {"coordination": [4.1, 6.4, 6.1, 5.8, 6.0, 6.0, 6.0, 6.0, 5.8, 6.1, 6.4, 4.1], "bond_A": [2.33, 2.465, 2.454, 2.444, 2.45, 2.451, 2.451, 2.45, 2.444, 2.454, 2.465, 2.33], "bader_charge_e": [2.03, 2.08, 2.08, 2.08, 2.08, 2.08, 2.08, 2.08, 2.08, 2.08, 2.08, 2.03]}, "spacings_between_them_A": [1.859, 2.013, 1.954, 1.969, 1.959, 1.966, 1.959, 1.969, 1.954, 2.013, 1.858], "their_changes_from_the_crystal's_percent": [-5.3, 2.5, -0.5, 0.3, -0.2, 0.1, -0.2, 0.3, -0.5, 2.5, -5.4], "each_face's_anions_and_any_foreign_ones_inside": {"top": ["2 O on 3 cations at 2.36 Å, -1.37 e", "1 O on 4 cations at 2.50 Å, -1.40 e"], "bottom": ["2 O on 3 cations at 2.36 Å, -1.37 e", "1 O on 4 cations at 2.50 Å, -1.40 e"]}, "cell_A": [[6.079, 0.0, 0.0], [0.0, 6.803, 0.0], [0.0, 0.0, 36.0]], "fractional_positions": {"O": "0.8076 0.8705 0.8057; 0.3609 0.1285 0.8000; 0.9844 0.4765 0.7879; 0.3591 0.6783 0.7501; 0.6312 0.3284 0.7446; 0.0146 0.0040 0.7426; 0.9970 0.5049 0.6924; 0.6435 0.8331 0.6917; 0.3527 0.1656 0.6890; 0.3510 0.6691 0.6366; 0.9930 0.0003 0.6364; 0.6470 0.3377 0.6359; 0.6440 0.8353 0.5819; 0.3508 0.1687 0.5818; 0.9992 0.5033 0.5815; 0.9972 0.0025 0.5273; 0.3513 0.6693 0.5273; 0.6442 0.3358 0.5272; 0.6442 0.8359 0.4728; 0.3513 0.1693 0.4727; 0.9971 0.5024 0.4727; 0.9991 0.0034 0.4185; 0.3507 0.6688 0.4182; 0.6439 0.3354 0.4181; 0.6469 0.8378 0.3641; 0.9928 0.5004 0.3636; 0.3509 0.1692 0.3634; 0.3526 0.6655 0.3110; 0.6434 0.3331 0.3083; 0.9971 0.0049 0.3076; 0.0143 0.5042 0.2574; 0.6311 0.8285 0.2555; 0.3590 0.1785 0.2499; 0.9843 0.9765 0.2121; 0.3610 0.6285 0.2000; 0.8076 0.3704 0.1943", "La": "0.7370 0.1900 0.7990; 0.1812 0.8307 0.7975; 0.7499 0.6660 0.7469; 0.2377 0.3248 0.7464; 0.2455 0.8342 0.6917; 0.7510 0.1673 0.6898; 0.7533 0.6709 0.6367; 0.2435 0.3360 0.6362; 0.2433 0.8348 0.5819; 0.7529 0.1685 0.5815; 0.7526 0.6691 0.5274; 0.2431 0.3360 0.5272; 0.2431 0.8361 0.4728; 0.7526 0.1691 0.4726; 0.7528 0.6686 0.4185; 0.2432 0.3349 0.4181; 0.2434 0.8361 0.3639; 0.7532 0.1709 0.3633; 0.7509 0.6673 0.3103; 0.2454 0.3342 0.3083; 0.2377 0.8249 0.2537; 0.7498 0.1661 0.2531; 0.1812 0.3307 0.2025; 0.7371 0.6899 0.2011"}}, "run_times": ["a crystal's r²SCAN+rVV10 relaxation in VASP, with steps from PET-MAD (5 atoms): 461 s on 8 vCPUs (AMD EPYC).", "a search of the faces with the learned potential PET-MAD, 2 runs (60 atoms): 131 to 255 s each on 16 vCPUs (AMD EPYC).", "a film's r²SCAN+rVV10 relaxation in VASP, with steps from PET-MAD, 5 runs (60 atoms): 1,255 to 2,327 s each on 16 vCPUs (AMD EPYC, Intel Xeon).", "a film's single points in VASP, in r²SCAN+rVV10, r²SCAN, PBEsol and the LDA, with Bader's charges by critic2 (60 atoms): 2,491 s on 16 vCPUs (AMD EPYC).", "a film's one-shot HSE06 single point in VASP, after one in r²SCAN+rVV10 (60 atoms): 1,391 s on 32 vCPUs (AMD EPYC).", "a crystal's single points in VASP, in r²SCAN+rVV10, r²SCAN, PBEsol and the LDA, with Bader's charges by critic2, 2 runs (5 atoms): 175 to 186 s each on 8 vCPUs (AMD EPYC).", "a crystal's one-shot HSE06 single point in VASP, after one in r²SCAN+rVV10, 2 runs (5 atoms): 112 to 155 s each on 8 vCPUs (AMD EPYC, Intel Xeon)."]}